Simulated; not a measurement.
{"formula": "CoNiZn2", "space_group": "I4/mmm", "property": "altermagnetism and spin splitting", "method": {"name": "r²SCAN", "program": "dft", "known_error": "Its classing of a given order agreed with a second analysis for all 137 antiferromagnets in our tests, so it is as sure as the calculated order and structure."}, "notes": ["The remaining notes are on the crystal's structure and ground state.", "r²SCAN puts the magnetic metals Cr, Fe and Co too low in energy beside many of their compounds, so one that has been made can seem unstable, most of all where that element is among its competing phases.", "r²SCAN can give a metal moments that are too large, or that the real one lacks, and can choose the wrong order."], "caution": "The crystal's structure or ground state is in some doubt; see the notes after the results.", "values": {"is_altermagnet": false, "largest_spin_moment_within_a_sphere_μB": 1.76}, "structure": {"cell": {"a": 3.786, "c": 6.649}, "sites": [["Co", "2a", 0, 0, 0], ["Ni", "2b", 0, 0, 0.5], ["Zn", "4d", 0, 0.5, 0.25]], "relaxed_in": "r²SCAN", "starting_structure": "a calculated one from the Open Quantum Materials Database"}, "ground_state": {"method": "r²SCAN", "program": "dft", "energy_above_hull_meV_per_atom": 60, "magnetic_order": "antiferromagnetic"}, "notes_on_the_results": {"notes": ["In the calculated order, spins are parallel out to 3.79 Å, and opposed in all of the Co–Co pairs at 4.27 Å and in none at 5.35 Å. The real crystal's pattern can be another.", "It isn't an altermagnet, since a translation takes one spin's atoms to the other's, which makes the two spins' bands the same at every k-point. None of the orders that were searched is one.", "The remaining notes are on the crystal's structure and ground state.", "The crystal's relaxation began in space group Fm-3m with 4 atoms in the primitive cell, and didn't keep that symmetry.", "The pattern of the opposed spins is in doubt, since the order that was lowest in rougher runs seems to lack a change of structure by which the ground state gained."]}}